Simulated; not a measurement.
{"formula": "Ca2MgZn3Al4", "space_group": "P-4m2", "property": "plasma frequency and Fermi velocity", "method": {"name": "r²SCAN", "program": "The DFT code and BoltzTraP2 26.3.1", "known_error": "In our tests on 28 metals, its plasma frequencies missed the measured ones by 13% in the median and were mostly too high, most of all in the magnets Fe and FeSn, at 1.7 and 2.6 times the measured."}, "notes": ["BoltzTraP2 interpolated the bands from 654 irreducible k-points. The sums over the Fermi surface are at 300 K, without spin–orbit coupling. The plasma frequency is Drude's, unscreened. All electrons are taken to have one mean free path λ, which isn't calculated. Correlations that make electrons heavier are left out."], "values": {"plasma_frequency_eV": 5.4, "rms_fermi_velocity_1e5_m_per_s": 7.78, "resistivity_times_mean_free_path_1e-16_ohm_m2": 13.9, "lowest_plasma_frequency_eV": 3.53, "highest_plasma_frequency_eV": 6.13, "resistivity_times_mean_free_path_along_best_axis_1e-16_ohm_m2": 11.0, "resistivity_times_mean_free_path_along_worst_axis_1e-16_ohm_m2": 28.8}, "structure": {"cell": {"a": 4.144, "c": 11.733}, "sites": [["Ca", "2g", 0, 0.5, 0.2648], ["Mg", "1a", 0, 0, 0], ["Zn", "1b", 0.5, 0.5, 0], ["Zn", "2g", 0, 0.5, 0.6352], ["Al", "1c", 0.5, 0.5, 0.5], ["Al", "1d", 0, 0, 0.5], ["Al", "2g", 0, 0.5, 0.8492]], "relaxed_in": "r²SCAN", "starting_structure": "a calculated one from the Alexandria database"}, "ground_state": {"method": "r²SCAN", "program": "dft", "energy_above_hull_meV_per_atom": 58, "magnetic_order": "none"}, "notes_on_the_results": {"notes": ["The plasma frequency is 6.13 eV in the ab plane and 3.53 along c, with a root mean square of 5.40. On their own k-mesh, these sums have 0.37 states per eV and atom at the Fermi level.", "The resistivity times λ is 11.0 × 10⁻¹⁶ Ω m² in the ab plane and 28.8 along c, with a harmonic mean of 13.9."]}, "run_times": {"this_property": ["r²SCAN single point with band energies (10 atoms, 256 k-points, bands at 50 k-points): 25 s on 4 vCPUs (AMD EPYC).", "r²SCAN single point with band energies, 6 runs (10 atoms, 256 k-points): from 9 s (bands at 320 k-points) to 24 s (bands at 654 k-points) on 16 vCPUs (AMD EPYC), summing to 97 s.", "BoltzTraP2, band interpolation and Boltzmann transport, 4 runs (10 atoms, 7 bands): from 9 s (50 irreducible k-points) to 11 s (654 irreducible k-points) on 4 vCPUs (AMD EPYC), summing to 38 s.", "Together these used 30 vCPU-minutes."]}}